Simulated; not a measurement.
{"formula": "SrTe3O8", "space_group": "P4_2/m", "property": "spin–orbit splittings at the band edges", "method": {"name": "r²SCAN with spin–orbit coupling", "program": "dft", "known_error": "In our tests on 11 semiconductors with no atom heavier than tellurium, r²SCAN's split-off energies were typically 5% under the measured ones (in Carrier and Wei, arXiv:cond-mat/0403409), while its gaps are usually too narrow, and its spin splittings have had only one test against measurement (Sakano et al., arXiv:1205.3005)."}, "notes": ["The bands, and so the gap, were made self-consistent with spin–orbit coupling, with no atom moved.", "The crystal has an inversion, which with time reversal keeps every level twofold, so no band's spins are split.", "The remaining notes are on the crystal's structure and ground state.", "The gap in r²SCAN is typically 20 to 30% too narrow, by our tests."], "values": {"r²SCAN_gap_without_the_coupling_eV": 2.98, "r²SCAN_gap_with_the_coupling_eV": 2.95, "valence_top_at": "Z", "conduction_bottom_at": "R", "valence_spin_splitting_meV": 0, "valence_spin_splitting_coefficient_α_eV_Å": 0, "conduction_spin_splitting_meV": 0, "conduction_spin_splitting_coefficient_α_eV_Å": 0}, "structure": {"cell": {"a": 6.87, "c": 6.776}, "sites": [["Sr", "2e", 0, 0, 0.25], ["Te", "2c", 0, 0.5, 0], ["Te", "4j", 0.436, 0.2169, 0], ["O", "4j", 0.119, 0.2453, 0], ["O", "4j", 0.3231, 0.9541, 0], ["O", "8k", 0.1852, 0.5901, 0.1947]], "relaxed_in": "r²SCAN", "starting_structure": "a measured one from the Crystallography Open Database"}, "ground_state": {"method": "r²SCAN", "program": "dft", "energy_above_hull_meV_per_atom": 0, "magnetic_order": "none"}, "notes_on_the_results": {"notes": ["Without the coupling, neither edge is a threefold level that lies clear of the other bands, so no split-off energy is given."]}, "run_times": {"this_property": ["r²SCAN+SOC single point with band energies (24 atoms, 36 k-points, with a search for the band edges over many further k-points): 14 s on 16 vCPUs (AMD EPYC)."]}}